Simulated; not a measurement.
{"material": "Ge₀.₈₇₅Sn₀.₁₂₅/ZnSe on Ge(110)", "family": "junctions between semiconductors of different families", "design": {"substrate": "Ge", "face": "110", "first": "Ge0.875Sn0.125", "second": "ZnSe"}, "junction": "Ge₀.₈₇₅Sn₀.₁₂₅/ZnSe on Ge(110)", "substrate": "Ge", "face": "110", "method": "VASP. Each layer is strained to the substrate's lattice and relaxed in r²SCAN+rVV10. Its band edges are HSE06's, plus the shift that spin–orbit coupling gives the valence edge in r²SCAN. A superlattice of the two, relaxed in r²SCAN, lines them up. An alloy's conduction edge is the centre of its lowest unfolded valley. Its valence edge comes from the centre of its cell's three top levels, split again by the standard three-band formula, with its parents' calculated splitting under this strain and the cell's own strength of spin–orbit coupling.", "check_against_measurements": {"summary": "Against 14 measured junctions between families, the barrier for holes missed by 0.38 eV on average and by up to 0.75. Ten have germanium or its tin alloy as one side, six of them from one laboratory, and all ten steps came out too large in size. Only two join a III–V to a II–VI, and both came out about 0.2 eV too small. The other two, with silicon and copper chloride, came out 0.6 eV too small, and silicon-rich layers were left out of these rules after that was seen. Ten were measured on (001), where the offset depends on the interface's make-up, and all were calculated on (110). Barriers for electrons missed by 0.34 on average, their changes were no better than predicting none, and the gaps weren't scored.", "properties": {"barrier for holes": {"bar": "missed, with values 0.38 eV off on average against a bar of 0.34, though its error in a change is 0.17 where predicting no change has 0.49", "least_change_taken_as_resolved": "0.65 eV"}}, "failed": {"barrier for electrons": "an error in a change of 0.34 eV, against a bar of 0.17 and 0.33 for predicting no change"}}, "limits": "The atoms are at rest and the interfaces abrupt. Each layer is taken as coherent and uniform, whether or not it could be grown so. This method's gaps are mostly too small, by up to about 0.3 eV in cubic III–V compounds, 0.5 in cubic II–VI ones and 0.9 in ZnO, so it can close a narrow gap that is really open. Real interfaces between families mix and dope each other, which is left out. Against the centre of the top levels in cells of 256 atoms, in r²SCAN without spin–orbit coupling, an alloy's valence edge was mostly within 0.04 eV, but up to 0.12 too low in alloys of very unlike anions, whose highest, partly localised level lay up to 0.18 above it. The small cell also mixes the valleys, so the conduction edge can lie 0.3 eV above the cell's lowest level, and is then uncertain by about 0.1.", "definition": "A barrier is the step in energy that a carrier meets in passing from the first layer into the second, as the mean of the superlattice's two interfaces. For electrons it is the second layer's conduction edge less the first's, and for holes the first layer's valence edge less the second's.", "barriers_eV": {"HSE06": {"electrons": 0.233, "holes": 1.839}, "HSE06 with spin–orbit coupling": {"electrons": 0.233, "holes": 1.82}}, "alignment_as_calculated": "of type I, with both carriers in the first layer, though its smaller barrier is near enough to zero for the method's error to change the type", "first_layer": {"material": "Ge0.875Sn0.125", "cell": "one special quasirandom structure of 32 atoms", "unstrained_a_by_Vegards_law_A": 5.761, "mean_strain_in_plane_percent": -1.93, "strain_along_growth_axis_percent": 1.19, "mean_tensile_stress_in_plane_GPa": -3.3, "mean_bond_lengths_A": {"Ge–Ge": 2.443, "Ge–Sn": 2.57, "Sn–Sn": 2.685}, "band_gap_eV": {"HSE06": 0.369, "HSE06 with spin–orbit coupling": 0.266}, "HSE06_valleys_above_conduction_edge_eV": {"L": [0.38, 0.35, 0.02, 0.0], "Γ": [0.11], "Δ": [0.5, 0.49, 0.23], "X": [0.64, 0.57, 0.28]}, "splitting_of_top_two_valence_bands_from_its_parents_under_this_strain_eV": 0.128, "small_cells_own_highest_level_above_the_valence_edge_eV": 0.014, "structure_before_relaxing": {"cell_A": [[7.99, 0.0, 0.0], [0.0, 11.3, 0.0], [0.0, 0.0, 8.243]], "symbols": ["Ge", "Ge", "Ge", "Ge", "Ge", "Ge", "Ge", "Sn", "Ge", "Ge", "Ge", "Ge", "Ge", "Sn", "Ge", "Sn", "Ge", "Ge", "Ge", "Ge", "Ge", "Ge", "Ge", "Ge", "Ge", "Ge", "Ge", "Ge", "Ge", "Ge", "Sn", "Ge"], "positions_A": [[0.0, 0.0, 1.03], [0.0, 1.412, 3.091], [1.998, 2.825, 3.091], [1.998, 4.238, 1.03], [0.0, 0.0, 5.152], [0.0, 1.412, 7.213], [1.998, 2.825, 7.213], [1.998, 4.238, 5.152], [0.0, 5.65, 1.03], [0.0, 7.062, 3.091], [1.998, 8.475, 3.091], [1.998, 9.888, 1.03], [0.0, 5.65, 5.152], [0.0, 7.062, 7.213], [1.998, 8.475, 7.213], [1.998, 9.888, 5.152], [3.995, 0.0, 1.03], [3.995, 1.412, 3.091], [5.993, 2.825, 3.091], [5.993, 4.238, 1.03], [3.995, 0.0, 5.152], [3.995, 1.412, 7.213], [5.993, 2.825, 7.213], [5.993, 4.238, 5.152], [3.995, 5.65, 1.03], [3.995, 7.062, 3.091], [5.993, 8.475, 3.091], [5.993, 9.888, 1.03], [3.995, 5.65, 5.152], [3.995, 7.062, 7.213], [5.993, 8.475, 7.213], [5.993, 9.888, 5.152]]}, "structure_after_relaxing": {"cell_A": [[7.99, 0.0, 0.0], [0.0, 11.3, 0.0], [0.0, 0.0, 8.244]], "symbols": ["Ge", "Ge", "Ge", "Ge", "Ge", "Ge", "Ge", "Sn", "Ge", "Ge", "Ge", "Ge", "Ge", "Sn", "Ge", "Sn", "Ge", "Ge", "Ge", "Ge", "Ge", "Ge", "Ge", "Ge", "Ge", "Ge", "Ge", "Ge", "Ge", "Ge", "Sn", "Ge"], "positions_A": [[0.002, 0.013, 1.051], [-0.015, 1.428, 3.063], [2.012, 2.745, 3.003], [2.014, 4.179, 1.064], [-0.061, 0.112, 5.135], [-0.033, 1.401, 7.245], [1.994, 2.762, 7.307], [2.008, 4.175, 5.128], [-0.006, 5.535, 1.132], [-0.033, 7.049, 3.049], [1.997, 8.408, 3.004], [2.018, 9.892, 1.053], [-0.081, 5.642, 5.033], [0.049, 6.96, 7.238], [2.089, 8.476, 7.315], [2.011, 9.878, 5.145], [4.002, 0.032, 1.064], [4.007, 1.42, 3.063], [5.971, 2.836, 3.078], [5.975, 4.194, 1.05], [4.055, 0.133, 5.123], [4.024, 1.404, 7.245], [5.991, 2.86, 7.23], [5.967, 4.214, 5.135], [4.002, 5.615, 1.049], [4.023, 7.052, 3.063], [5.989, 8.513, 3.069], [5.985, 9.971, 1.133], [4.057, 5.72, 5.143], [3.965, 6.982, 7.25], [5.923, 8.611, 7.213], [5.98, 9.991, 5.034]]}}, "second_layer": {"material": "ZnSe", "cell": "four atoms", "unstrained_a_by_Vegards_law_A": 5.647, "mean_strain_in_plane_percent": 0.05, "strain_along_growth_axis_percent": -0.03, "mean_tensile_stress_in_plane_GPa": 0.1, "mean_bond_lengths_A": {"Zn–Se": 2.446}, "band_gap_eV": {"HSE06": 2.442, "HSE06 with spin–orbit coupling": 2.319}, "HSE06_valleys_above_conduction_edge_eV": {"Γ": [0.0], "L": [1.22, 1.22, 1.22, 1.22], "X": [1.38, 1.38, 1.39], "Δ": [1.51, 1.51, 1.51]}, "r2SCAN_splitting_of_top_two_valence_bands_eV": 0.002, "structure_before_relaxing": {"cell_A": [[3.995, 0.0, 0.0], [0.0, 5.65, 0.0], [0.0, 0.0, 3.992]], "symbols": ["Zn", "Se", "Zn", "Se"], "positions_A": [[0.0, 0.0, 0.998], [0.0, 1.412, 2.994], [1.998, 2.825, 2.994], [1.998, 4.238, 0.998]]}, "structure_after_relaxing": {"cell_A": [[3.995, 0.0, 0.0], [0.0, 5.65, 0.0], [0.0, 0.0, 3.992]], "symbols": ["Zn", "Se", "Zn", "Se"], "positions_A": [[0.0, 0.0, 0.998], [0.0, 1.412, 2.994], [1.998, 2.825, 2.994], [1.998, 4.238, 0.998]]}}, "superlattice_before_relaxing": {"cell_A": [[7.99, 0.0, 0.0], [0.0, 11.3, 0.0], [0.0, 0.0, 32.455]], "symbols": ["Ge", "Ge", "Ge", "Ge", "Ge", "Ge", "Ge", "Sn", "Ge", "Ge", "Ge", "Ge", "Ge", "Sn", "Ge", "Sn", "Ge", "Ge", "Ge", "Ge", "Ge", "Ge", "Ge", "Ge", "Ge", "Ge", "Ge", "Ge", "Ge", "Ge", "Sn", "Ge", "Ge", "Ge", "Ge", "Ge", "Ge", "Ge", "Ge", "Sn", "Ge", "Ge", "Ge", "Ge", "Ge", "Sn", "Ge", "Sn", "Ge", "Ge", "Ge", "Ge", "Ge", "Ge", "Ge", "Ge", "Ge", "Ge", "Ge", "Ge", "Ge", "Ge", "Sn", "Ge", "Zn", "Se", "Zn", "Se", "Zn", "Se", "Zn", "Se", "Zn", "Se", "Zn", "Se", "Zn", "Se", "Zn", "Se", "Zn", "Se", "Zn", "Se", "Zn", "Se", "Zn", "Se", "Zn", "Se", "Zn", "Se", "Zn", "Se", "Zn", "Se", "Zn", "Se", "Zn", "Se", "Zn", "Se", "Zn", "Se", "Zn", "Se", "Zn", "Se", "Zn", "Se", "Zn", "Se", "Zn", "Se", "Zn", "Se", "Zn", "Se", "Zn", "Se", "Zn", "Se", "Zn", "Se", "Zn", "Se", "Zn", "Se"], "positions_A": [[0.002, 0.013, 1.051], [7.975, 1.428, 3.063], [2.012, 2.745, 3.003], [2.014, 4.179, 1.064], [7.929, 0.112, 5.135], [7.957, 1.401, 7.245], [1.994, 2.762, 7.307], [2.008, 4.175, 5.128], [7.984, 5.535, 1.132], [7.958, 7.049, 3.049], [1.997, 8.408, 3.004], [2.018, 9.892, 1.053], [7.91, 5.642, 5.033], [0.049, 6.96, 7.238], [2.089, 8.476, 7.315], [2.011, 9.878, 5.145], [4.002, 0.032, 1.064], [4.007, 1.42, 3.063], [5.971, 2.836, 3.078], [5.975, 4.194, 1.05], [4.055, 0.133, 5.123], [4.024, 1.404, 7.245], [5.991, 2.86, 7.23], [5.967, 4.214, 5.135], [4.002, 5.615, 1.049], [4.023, 7.052, 3.063], [5.989, 8.513, 3.069], [5.985, 9.971, 1.133], [4.057, 5.72, 5.143], [3.965, 6.982, 7.25], [5.923, 8.611, 7.213], [5.98, 9.991, 5.034], [0.002, 0.013, 9.295], [7.975, 1.428, 11.307], [2.012, 2.745, 11.247], [2.014, 4.179, 9.308], [7.929, 0.112, 13.379], [7.957, 1.401, 15.489], [1.994, 2.762, 15.551], [2.008, 4.175, 13.372], [7.984, 5.535, 9.376], [7.958, 7.049, 11.293], [1.997, 8.408, 11.248], [2.018, 9.892, 9.297], [7.91, 5.642, 13.277], [0.049, 6.96, 15.482], [2.089, 8.476, 15.559], [2.011, 9.878, 13.389], [4.002, 0.032, 9.308], [4.007, 1.42, 11.307], [5.971, 2.836, 11.322], [5.975, 4.194, 9.294], [4.055, 0.133, 13.368], [4.024, 1.404, 15.489], [5.991, 2.86, 15.474], [5.967, 4.214, 13.379], [4.002, 5.615, 9.293], [4.023, 7.052, 11.307], [5.989, 8.513, 11.313], [5.985, 9.971, 9.377], [4.057, 5.72, 13.387], [3.965, 6.982, 15.494], [5.923, 8.611, 15.457], [5.98, 9.991, 13.278], [7.99, 0.0, 17.486], [7.99, 1.412, 19.482], [1.998, 2.825, 19.482], [1.998, 4.238, 17.486], [7.99, 0.0, 21.478], [7.99, 1.412, 23.474], [1.998, 2.825, 23.474], [1.998, 4.238, 21.478], [7.99, 0.0, 25.47], [7.99, 1.412, 27.465], [1.998, 2.825, 27.465], [1.998, 4.238, 25.47], [7.99, 0.0, 29.461], [7.99, 1.412, 31.457], [1.998, 2.825, 31.457], [1.998, 4.238, 29.461], [7.99, 5.65, 17.486], [7.99, 7.062, 19.482], [1.998, 8.475, 19.482], [1.998, 9.888, 17.486], [7.99, 5.65, 21.478], [7.99, 7.062, 23.474], [1.998, 8.475, 23.474], [1.998, 9.888, 21.478], [7.99, 5.65, 25.47], [7.99, 7.062, 27.465], [1.998, 8.475, 27.465], [1.998, 9.888, 25.47], [7.99, 5.65, 29.461], [7.99, 7.062, 31.457], [1.998, 8.475, 31.457], [1.998, 9.888, 29.461], [3.995, 0.0, 17.486], [3.995, 1.412, 19.482], [5.993, 2.825, 19.482], [5.993, 4.238, 17.486], [3.995, 0.0, 21.478], [3.995, 1.412, 23.474], [5.993, 2.825, 23.474], [5.993, 4.238, 21.478], [3.995, 0.0, 25.47], [3.995, 1.412, 27.465], [5.993, 2.825, 27.465], [5.993, 4.238, 25.47], [3.995, 0.0, 29.461], [3.995, 1.412, 31.457], [5.993, 2.825, 31.457], [5.993, 4.238, 29.461], [3.995, 5.65, 17.486], [3.995, 7.062, 19.482], [5.993, 8.475, 19.482], [5.993, 9.888, 17.486], [3.995, 5.65, 21.478], [3.995, 7.062, 23.474], [5.993, 8.475, 23.474], [5.993, 9.888, 21.478], [3.995, 5.65, 25.47], [3.995, 7.062, 27.465], [5.993, 8.475, 27.465], [5.993, 9.888, 25.47], [3.995, 5.65, 29.461], [3.995, 7.062, 31.457], [5.993, 8.475, 31.457], [5.993, 9.888, 29.461]]}, "superlattice_after_relaxing": {"cell_A": [[7.99, 0.0, 0.0], [0.0, 11.3, 0.0], [0.0, 0.0, 32.455]], "symbols": ["Ge", "Ge", "Ge", "Ge", "Ge", "Ge", "Ge", "Sn", "Ge", "Ge", "Ge", "Ge", "Ge", "Sn", "Ge", "Sn", "Ge", "Ge", "Ge", "Ge", "Ge", "Ge", "Ge", "Ge", "Ge", "Ge", "Ge", "Ge", "Ge", "Ge", "Sn", "Ge", "Ge", "Ge", "Ge", "Ge", "Ge", "Ge", "Ge", "Sn", "Ge", "Ge", "Ge", "Ge", "Ge", "Sn", "Ge", "Sn", "Ge", "Ge", "Ge", "Ge", "Ge", "Ge", "Ge", "Ge", "Ge", "Ge", "Ge", "Ge", "Ge", "Ge", "Sn", "Ge", "Zn", "Se", "Zn", "Se", "Zn", "Se", "Zn", "Se", "Zn", "Se", "Zn", "Se", "Zn", "Se", "Zn", "Se", "Zn", "Se", "Zn", "Se", "Zn", "Se", "Zn", "Se", "Zn", "Se", "Zn", "Se", "Zn", "Se", "Zn", "Se", "Zn", "Se", "Zn", "Se", "Zn", "Se", "Zn", "Se", "Zn", "Se", "Zn", "Se", "Zn", "Se", "Zn", "Se", "Zn", "Se", "Zn", "Se", "Zn", "Se", "Zn", "Se", "Zn", "Se", "Zn", "Se", "Zn", "Se", "Zn", "Se"], "positions_A": [[-0.035, 0.014, 1.164], [7.95, 1.606, 3.043], [1.994, 2.925, 2.915], [1.978, 4.329, 0.939], [7.925, 0.293, 5.114], [7.953, 1.582, 7.216], [1.985, 2.946, 7.294], [2.006, 4.307, 5.083], [7.955, 5.702, 1.12], [7.935, 7.256, 3.016], [1.986, 8.587, 3.007], [1.975, 9.931, 0.974], [7.908, 5.784, 4.96], [0.048, 7.124, 7.162], [2.082, 8.65, 7.301], [2.005, 10.056, 5.139], [3.998, -0.006, 1.138], [4.008, 1.595, 2.994], [5.966, 3.039, 3.067], [5.98, 4.287, 0.977], [4.034, 0.332, 5.081], [4.015, 1.591, 7.207], [5.987, 3.038, 7.219], [5.954, 4.378, 5.132], [3.998, 5.684, 1.161], [4.017, 7.244, 3.074], [5.971, 8.72, 3.053], [5.983, 9.911, 0.937], [4.04, 5.877, 5.123], [3.958, 7.158, 7.216], [5.921, 8.784, 7.177], [5.961, 10.193, 5.013], [-0.004, 0.189, 9.251], [7.978, 1.61, 11.251], [2.011, 2.936, 11.235], [2.008, 4.37, 9.289], [7.933, 0.301, 13.312], [7.954, 1.441, 15.48], [2.004, 2.779, 15.406], [2.007, 4.395, 13.358], [7.976, 5.725, 9.324], [7.956, 7.232, 11.245], [1.998, 8.583, 11.225], [2.01, 10.069, 9.277], [7.904, 5.864, 13.252], [0.046, 6.959, 15.587], [2.08, 8.487, 15.429], [2.007, 10.058, 13.366], [3.997, 0.206, 9.253], [4.002, 1.597, 11.247], [5.971, 3.01, 11.293], [5.973, 4.376, 9.272], [4.052, 0.312, 13.302], [4.045, 1.442, 15.475], [6.0, 2.896, 15.313], [5.974, 4.415, 13.332], [4.001, 5.796, 9.253], [4.024, 7.229, 11.258], [5.987, 8.69, 11.293], [5.981, 10.143, 9.35], [4.069, 5.927, 13.342], [3.988, 7.043, 15.519], [5.957, 8.663, 15.367], [5.984, 10.18, 13.259], [8.009, -0.006, 17.405], [8.021, 1.241, 19.538], [2.028, 2.621, 19.566], [2.05, 4.032, 17.558], [8.013, -0.177, 21.524], [8.005, 1.248, 23.51], [2.016, 2.656, 23.496], [2.017, 4.085, 21.515], [7.995, -0.16, 25.51], [7.984, 1.254, 27.506], [1.994, 2.656, 27.459], [2.004, 4.075, 25.482], [7.979, -0.168, 29.499], [7.982, 1.316, 31.489], [1.98, 2.82, 31.539], [1.986, 4.075, 29.433], [8.012, 5.427, 17.586], [8.017, 6.883, 19.561], [2.026, 8.295, 19.496], [2.032, 9.807, 17.526], [8.006, 5.485, 21.553], [8.003, 6.896, 23.537], [2.013, 8.302, 23.497], [2.016, 9.706, 21.497], [7.994, 5.479, 25.521], [7.982, 6.906, 27.504], [1.992, 8.312, 27.466], [2.002, 9.728, 25.48], [7.975, 5.464, 29.476], [7.98, 6.962, 31.439], [1.975, 8.459, 31.546], [1.984, 9.73, 29.446], [4.013, 0.015, 17.416], [4.003, 1.226, 19.561], [6.0, 2.603, 19.523], [5.973, 4.062, 17.529], [4.016, -0.192, 21.537], [4.01, 1.244, 23.514], [6.006, 2.658, 23.49], [6.011, 4.07, 21.489], [4.0, -0.162, 25.512], [3.991, 1.252, 27.504], [5.985, 2.663, 27.478], [5.996, 4.071, 25.486], [3.977, -0.17, 29.494], [3.967, 1.314, 31.478], [5.973, 2.782, 31.571], [5.976, 4.068, 29.469], [4.007, 5.568, 17.406], [4.013, 6.877, 19.503], [6.011, 8.276, 19.546], [6.0, 9.89, 17.688], [4.019, 5.488, 21.516], [4.011, 6.894, 23.514], [6.008, 8.303, 23.516], [6.017, 9.709, 21.528], [4.001, 5.485, 25.512], [3.992, 6.904, 27.507], [5.986, 8.317, 27.477], [5.997, 9.73, 25.494], [3.981, 5.474, 29.496], [3.974, 6.968, 31.477], [5.982, 8.427, 31.529], [5.979, 9.736, 29.455]]}, "run_times": ["r²SCAN+rVV10 relaxation of a strained layer in VASP, 2 runs (4 to 32 atoms): 89 to 2,469 s each on 16 vCPUs (AMD EPYC).", "r²SCAN and HSE06 levels of a strained layer in VASP, 2 runs (4 to 32 atoms): 162 to 4,764 s each on 16 vCPUs (AMD EPYC).", "r²SCAN levels of a strained layer, without and with spin–orbit coupling, in VASP, 2 runs (4 to 32 atoms): 37 to 1,335 s each on 16 vCPUs (AMD EPYC, Intel Xeon).", "r²SCAN relaxation of the superlattice in VASP (128 atoms): 2,554 s on 60 vCPUs (Intel Xeon)."]}